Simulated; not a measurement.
{"formula": "Ba8Bi4O17", "space_group": "P1", "property": "band gap", "method": {"name": "HSE06, without phonons or spin–orbit coupling, but for the values that name the coupling", "program": "dft", "known_error": "In our tests on 150 semiconductors to which it gave 1 to 4 eV, HSE06 missed the measured gap by 0.3 eV on average, and was up to about 1 eV too narrow in ionic ones."}, "notes": ["The change that spin–orbit coupling makes to the gap is from HSE06 made self-consistent with it.", "In our tests on 16 gaps under 4 eV, HSE06 with the coupling was 0.2 eV narrower than measured on average, and it can be 1 eV narrower in an ionic crystal.", "Coordinates of k are in the reciprocal axes of the conventional cell."], "structure": {"cell": {"a": 6.281, "b": 6.312, "c": 14.055, "alpha": 102.6, "beta": 102.38, "gamma": 90.25}, "sites": [["Ba", "1a", 0, 0, 0], ["Ba", "1a", 0.0845, 0.6147, 0.1698], ["Ba", "1a", 0.1819, 0.2287, 0.321], ["Ba", "1a", 0.3598, 0.3812, 0.6905], ["Ba", "1a", 0.5073, 0.495, 0.0008], ["Ba", "1a", 0.6472, 0.7251, 0.3207], ["Ba", "1a", 0.7621, 0.3086, 0.4933], ["Ba", "1a", 0.8612, 0.9127, 0.6879], ["Bi", "1a", 0.2684, 0.805, 0.5044], ["Bi", "1a", 0.428, 0.9435, 0.8431], ["Bi", "1a", 0.5946, 0.1034, 0.1624], ["Bi", "1a", 0.9259, 0.4489, 0.8368], ["O", "1a", -0.0025, 0.5995, 0.4333], ["O", "1a", 0.0754, 0.0514, 0.5573], ["O", "1a", 0.0698, 0.5409, 0.987], ["O", "1a", 0.13, 0.6917, 0.8062], ["O", "1a", 0.1727, 0.2149, 0.8156], ["O", "1a", 0.3296, 0.9337, 0.1832], ["O", "1a", 0.4195, 0.3858, 0.1864], ["O", "1a", 0.4231, 0.7881, 0.6467], ["O", "1a", 0.4311, 0.0451, -0.0017], ["O", "1a", 0.4246, 0.0112, 0.4426], ["O", "1a", 0.4478, 0.5578, 0.4385], ["O", "1a", 0.6736, 0.6756, 0.8588], ["O", "1a", 0.7157, 0.1924, 0.8548], ["O", "1a", 0.7522, 0.8179, 0.1253], ["O", "1a", 0.7617, 0.1308, 0.3125], ["O", "1a", 0.783, 0.3551, 0.6841], ["O", "1a", 0.8417, 0.2823, 0.1337]], "relaxed_in": "r²SCAN", "starting_structure": "a calculated one from the Alexandria database"}, "values": {"band_gap_eV": 1.68, "gap_type": "indirect", "valence_top_at": "zone-boundary point k = (0.5, −0.5, 0)", "conduction_bottom_at": "zone-boundary point k = (0.5, 0, −0.5)", "least_direct_gap_eV": 2.34, "least_direct_gap_at": "zone-boundary point k = (0.5, 0.5, −0.5)", "band_gap_with_spin_orbit_eV": 1.6, "least_direct_gap_with_spin_orbit_eV": 2.32}, "ground_state": {"method": "r²SCAN", "program": "dft", "energy_above_hull_meV_per_atom": 12, "band_gap_eV": 1.18, "band_gap_with_spin_orbit_eV": 1.12, "magnetic_order": "none"}, "run_times": {"this_property": ["HSE06 single point with band energies (29 atoms, 24 k-points, bands at 4 k-points): 79 s on 32 vCPUs (AMD EPYC).", "HSE06 single point with band energies (29 atoms, 9 k-points, bands at 3 k-points): 50 s on 16 vCPUs (AMD EPYC).", "HSE06+SOC single point with band energies (29 atoms, 9 k-points, bands at 3 k-points): 3.3 min on 32 vCPUs (AMD EPYC).", "Together these used 2.7 vCPU-hours."]}}